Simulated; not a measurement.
{"formula": "RbHoSe2", "space_group": "R-3m", "property": "band gap", "method": {"name": "HSE06, without phonons or spin–orbit coupling", "program": "our DFT code", "known_error": "In our tests on six semiconductors with 4f electrons in the core, HSE06's gap was narrower than the measured one, mostly an edge of absorption, by 0.35 eV on average and by up to 0.6."}, "notes": ["Real 4f levels can lie within the gap, and absorb light below it.", "Coordinates of k are in the reciprocal axes of the conventional cell.", "The remaining notes are on the crystal's structure and ground state.", "Ho is calculated as trivalent, with its 4f electrons held in the core, so their moment and levels are left out. Its PAW file is pslibrary's, regenerated with an added f projector that was set by agreement with VASP."], "values": {"band_gap_eV": 2.72, "gap_type": "indirect", "valence_top_at": "Γ", "conduction_bottom_at": "zone-boundary point k = (0, 0.5, 1)", "least_direct_gap_eV": 3.6, "least_direct_gap_at": "zone-boundary point k = (0, 0.5, 1)"}, "structure": {"cell": {"a": 4.168, "c": 23.672}, "sites": [["Rb", "3a", 0, 0, 0], ["Ho", "3b", 0, 0, 0.5], ["Se", "6c", 0, 0, 0.2321]], "relaxed_in": "r²SCAN+rVV10", "starting_structure": "a measured one from the Crystallography Open Database"}, "ground_state": {"method": "r²SCAN+rVV10", "program": "our DFT code", "energy_above_hull_meV_per_atom": 0, "band_gap_eV": 2.25, "magnetic_order_without_4f_moments": "none"}, "run_times": {"this_property": ["Our DFT code, HSE06 single point with band energies (4 atoms, 100 k-points, bands at 3 k-points): 28 s on 16 vCPUs (AMD EPYC)."]}}